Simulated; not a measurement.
{"formula": "NaAtO2F2", "space_group": "Cmcm", "property": "electric field gradients and quadrupole couplings", "method": {"name": "r²SCAN", "program": "dft", "known_error": "In our tests on 74 crystals, 83 quadrupole couplings of various elements lay typically 10% from the measured ones, and within 25% four times in five, though small ones can be far off."}, "notes": ["The gradients are for atoms at rest. Vzz is the tensor's principal value of largest size. A coupling is the size of eQVzz/h, for the isotope's tabulated quadrupole moment Q (Stone, IAEA, INDC(NDS)-0833, 2021).", "Spin–orbit coupling is left out, which can move the gradients at and beside At. In our tests it moved some heavy elements' by next to nothing, and Bi's in Bi₂Se₃ by over half.", "We haven't compared a gradient at At with measurement, so the known error doesn't cover it.", "The remaining notes are on the crystal's structure and ground state.", "Nearly all the compounds of At from which the hull is built are copies of like elements' compounds, so a missing competing phase is likelier than usual.", "Spin–orbit coupling, left out unless a result names it, is strong in At. In our r²SCAN tests it raised four astatides' formation energies by 0.2 eV per At atom, lowered KAtF₄'s by as much, and narrowed the astatides' gaps by up to 0.9 eV.", "The gap in r²SCAN is typically 20 to 30% too narrow, by our tests.", "With spin–orbit coupling a gap in r²SCAN is usually too narrow, so it needn't be nearer the real one than the gap without."], "caution": "Some of these results are doubtful; see the notes after them.", "values": {"sites": {"Na": {"Vzz_1e21_V_per_m2": -0.98, "asymmetry": 0.37, "Vzz_axis": "at 19° to its shortest bond (to O)", "isotope": "23Na", "quadrupole_coupling_size_MHz": 2.46, "highest_NQR_line_MHz": 1.26}, "At": {"Vzz_1e21_V_per_m2": 119, "asymmetry": 0.96}, "O": {"Vzz_1e21_V_per_m2": 13.5, "asymmetry": 0.02, "isotope": "17O", "quadrupole_coupling_size_MHz": 8.38, "highest_NQR_line_MHz": 2.52}, "F": {"Vzz_1e21_V_per_m2": 11.0, "asymmetry": 0.15}}}, "structure": {"cell": {"a": 7.19, "b": 7.287, "c": 7.139}, "sites": [["Na", "4a", 0, 0, 0], ["At", "4c", 0, 0.4871, 0.25], ["O", "8f", 0, 0.3141, 0.0477], ["F", "8g", 0.2057, 0.979, 0.25]], "relaxed_in": "r²SCAN", "starting_structure": "a guess, made by putting other elements into another crystal's structure, with its cell estimated from like compounds, by learned potentials and a fit to DFT's volumes"}, "ground_state": {"method": "r²SCAN", "program": "dft", "energy_above_hull_meV_per_atom": 0, "magnetic_order": "none"}, "notes_on_the_results": {"notes": ["Where the asymmetry is near 1, Vzz's sign and axis say little."]}, "run_times": {"this_property": ["r²SCAN single point with electric field gradients (12 atoms, 216 k-points): 14 s on 4 vCPUs (Intel Xeon)."]}}